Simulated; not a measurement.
{"material": "TiAl₂ on diamond(110)", "family": "contacts to diamond", "design": {"semiconductor": "diamond", "face": "(110)", "contact": "TiAl2", "termination": null}, "name": "TiAl₂ on diamond(110)", "semiconductor": "diamond", "semiconductor_face": "(110)", "contact": "TiAl2", "contact_structure": "relaxed from COD 1528043", "contact_space_group": "Cmmm", "spin": "none, so any magnetic order is left out", "terminating_element": null, "segregated_element": null, "method": "Periodic cells of alternating semiconductor and contact, each with two interfaces and its own orientation of the contact, which takes the strain. The learned potential PET-MAD chose each cell's endings and arrangement. Our DFT code then relaxed all but the semiconductor's middle in r²SCAN (PAW, 480 eV). A barrier joins r²SCAN's Fermi level to the bulk's HSE06 band edges through the electrostatic potential in that middle, with spin–orbit coupling in the valence edge. It and the interface energy are means of the cell's two interfaces. The interface energy is against the bulk semiconductor and the strained contact, whose strain energy is the learned potential's, at the chemical potentials given, which are in the middle of any range that is left free, and against the pure element for any added atoms. That with no reservoir has each cell at the potentials that favour it least, of those that the two crystals allow. A relaxation has settled once its forces are under 0.12 eV/Å and the next step promises under 0.03 eV, or once they are under 0.35 eV/Å and two steps have gained under 0.03 eV.", "check_against_measurements": {"summary": "This method failed its comparison with measurements on such contacts. Against published hole barriers of 38 contacts on bare or terminated diamond, it was 0.62 eV off (root mean square), and 0.31 eV too high on average. The difference between two contacts or terminations was 0.66 eV off, which ties with the 0.67 eV of predicting none. Compounds and interface energies are unchecked. That comparison came before terminated faces were made to keep their order, and a rerun of most of those cases was no better. The calculated gap is 5.30 eV, against a measured 5.47 (as quoted by Baumann and Nemanich, Journal of Applied Physics 83, 2072, 1998). So these values are this method's, and aren't known to be a real contact's.", "properties": {}}, "notes": ["with one cell, the barrier is that of the arrangement found, and another search could give a different one", "every interface is clean and at 0 K; the search lets the outer 3 to 4 Å of each crystal mix, which for a reactive metal can take up most or all of the contact, as that may be only 11 Å thick", "the search is short and can miss the lowest arrangement, and the barriers have no image lowering or band bending", "the k-mesh is shifted to leave out the zone's centre, so states at a band's very edge aren't sampled; a negative barrier means that the Fermi level lies in the band, and its size is rough", "VASP supplied the band edges' small steps from the k-mesh to the true extrema, and the spin–orbit shift"], "electron_barrier_eV": 4.23, "hole_barrier_eV": 1.07, "hse06_band_gap_eV": 5.3, "interface_energy_J_per_m2": 3.08, "interface_energy_with_no_reservoir_J_per_m2": 3.46, "values_are": "means over the cells", "cells_without_a_result": 0, "barrier_standard_error_eV": 0.14, "barrier_standard_error_is": "from the 0.14 eV by which such a contact's cells usually scatter", "chemical_potentials_against_the_elements_eV": {"C": 0.0, "Ti": -0.71, "Al": -0.36}, "cells": [{"contact_face": "(001)", "contact_strains_percent": [-0.6, -4.5], "area_angstrom2": 44.8, "formula": "C160Al26Ti16", "electron_barrier_eV": 4.23, "hole_barrier_eV": 1.07, "interface_energy_J_per_m2": 3.08, "k_mesh": [4, 4, 1], "largest_force_eV_per_angstrom": 0.175, "relaxation_settled": true, "thickest_mixed_layer_angstrom": 0.0, "contact_atoms": 42, "contact_atoms_over_3.6_angstrom_from_the_semiconductors": 30, "structure_from_the_learned_potential": {"lattice_angstrom": [[-5.035, 3.561, 0.0], [-2.518, -7.121, 0.0], [-0.008, 1.715, 34.644]], "species": ["Al", "Al", "Al", "Al", "Al", "Al", "Ti", "Ti", "Ti", "Ti", "Al", "Al", "C", "C", "C", "C", "C", "C", "C", "C", "C", "C", "C", "C", "C", "C", "C", "C", "C", "C", "C", "C", "C", "C", "C", "C", "C", "C", "C", "C", "C", "C", "C", "C", "C", "C", "C", "C", "C", "C", "C", "C", "C", "C", "C", "C", "C", "C", "C", "C", "C", "C", "C", "C", "C", "C", "C", "C", "C", "C", "C", "C", "C", "C", "C", "C", "C", "C", "C", "C", "C", "C", "C", "C", "C", "C", "C", "C", "C", "C", "C", "C", "C", "C", "C", "C", "C", "C", "C", "C", "C", "C", "C", "C", "C", "C", "C", "C", "C", "C", "C", "C", "C", "C", "C", "C", "C", "C", "C", "C", "C", "C", "C", "C", "C", "C", "C", "C", "C", "C", "C", "C", "C", "C", "C", "C", "C", "C", "C", "C", "C", "C", "C", "C", "C", "C", "C", "C", "C", "C", "C", "C", "C", "C", "C", "C", "C", "C", "C", "C", "C", "C", "C", "C", "C", "C", "C", "C", "C", "C", "C", "C", "Al", "Al", "Ti", "Ti", "Ti", "Ti", "Al", "Al", "Al", "Al", "Al", "Al", "Ti", "Ti", "Al", "Al", "Ti", "Ti", "Al", "Al", "Al", "Al", "Al", "Al", "Ti", "Ti", "Al", "Al", "Ti", "Ti"], "cartesian_positions_angstrom": [[-5.724, -2.545, -13.342], [-0.578, -0.172, -13.34], [-3.15, -1.357, -13.268], [-4.407, -4.917, -13.245], [-4.472, 1.022, -13.226], [-1.838, -3.738, -13.227], [-1.343, -1.691, -11.29], [-4.975, -1.021, -11.297], [-6.206, -4.283, -11.289], [-2.607, -5.557, -11.276], [-3.764, -3.28, -11.011], [-2.54, 0.577, -11.014], [-5.03, 2.616, -9.463], [-6.304, -1.706, -9.463], [-3.79, -1.731, -9.412], [-2.504, -0.923, -9.419], [-2.55, -4.472, -9.403], [-3.752, 1.812, -9.399], [-3.781, -5.334, -9.393], [-5.032, -4.461, -9.393], [-1.257, -1.774, -9.329], [-5.038, -0.881, -9.338], [-7.545, -3.546, -8.212], [-6.292, -2.669, -8.218], [-2.529, -3.54, -8.188], [-3.77, 0.881, -8.184], [-3.783, -2.668, -8.18], [-2.513, 0.011, -8.178], [-1.256, 0.87, -8.174], [-5.037, -3.534, -8.18], [-5.039, 0.02, -8.154], [-1.265, -2.681, -8.152], [-5.031, 2.671, -6.929], [-6.299, -1.781, -6.933], [-3.782, -5.348, -6.91], [-3.767, 1.785, -6.922], [-5.035, -4.439, -6.916], [-2.524, -4.451, -6.927], [-3.774, -1.769, -6.916], [-2.511, -0.885, -6.912], [-5.038, -0.884, -6.902], [-1.258, -1.782, -6.905], [-2.516, -7.118, -5.663], [-6.3, -2.666, -5.667], [-3.771, -6.23, -5.658], [-2.518, -3.559, -5.658], [-5.041, -3.555, -5.66], [-3.771, 0.896, -5.66], [-2.511, 0.01, -5.657], [-5.032, 0.003, -5.649], [-3.78, -2.67, -5.661], [-1.258, -2.666, -5.652], [-5.036, 2.673, -4.404], [-2.516, -4.458, -4.408], [-5.034, -4.454, -4.406], [-5.033, -0.889, -4.396], [-2.52, -0.887, -4.408], [-6.291, -1.777, -4.406], [-3.774, -5.342, -4.402], [-3.78, 1.787, -4.405], [-3.773, -1.775, -4.404], [-1.261, -1.772, -4.399], [-2.518, 0.0, -3.147], [-3.777, -2.67, -3.147], [-5.036, -3.561, -3.147], [-3.777, 0.89, -3.147], [0.0, 0.0, -3.147], [-1.259, -2.67, -3.147], [-2.518, -3.561, -3.147], [-1.259, 0.89, -3.147], [-5.036, 0.0, -3.147], [-6.294, -2.67, -3.147], [-3.777, -5.341, -1.888], [-2.518, -0.89, -1.888], [-3.777, -1.78, -1.888], [-5.036, -4.451, -1.888], [-6.294, -1.78, -1.888], [-5.036, 2.67, -1.888], [-1.259, -1.78, -1.888], [-2.518, -4.451, -1.888], [-3.777, 1.78, -1.888], [-5.036, -0.89, -1.888], [-2.518, -3.561, -0.629], [-1.259, 0.89, -0.629], [-2.518, 0.0, -0.629], [-3.777, -2.67, -0.629], [-5.036, 0.0, -0.629], [-6.294, -2.67, -0.629], [0.0, 0.0, -0.629], [-1.259, -2.67, -0.629], [-5.036, -3.561, -0.629], [-3.777, 0.89, -0.629], [-1.259, -1.78, 0.629], [-2.518, -4.451, 0.629], [-3.777, -5.341, 0.629], [-2.518, -0.89, 0.629], [-3.777, 1.78, 0.629], [-5.036, -0.89, 0.629], [-6.294, -1.78, 0.629], [-5.036, 2.67, 0.629], [-3.777, -1.78, 0.629], [-5.036, -4.451, 0.629], [0.0, 0.0, 1.888], [-1.259, -2.67, 1.888], [-2.518, -3.561, 1.888], [-1.259, 0.89, 1.888], [-5.036, -3.561, 1.888], [-3.777, 0.89, 1.888], [-5.036, 0.0, 1.888], [-6.294, -2.67, 1.888], [-2.518, 0.0, 1.888], [-3.777, -2.67, 1.888], [-6.294, -1.78, 3.147], [-5.036, 2.67, 3.147], [-1.259, -1.78, 3.147], [-2.518, -4.451, 3.147], [-3.777, -1.78, 3.147], [-5.036, -4.451, 3.147], [-3.777, 1.78, 3.147], [-5.036, -0.89, 3.147], [-3.777, -5.341, 3.147], [-2.518, -0.89, 3.147], [-2.524, -0.002, 4.406], [-5.033, -3.552, 4.409], [-2.518, -3.558, 4.398], [-3.771, -2.663, 4.408], [-6.302, -2.672, 4.4], [-3.781, 0.891, 4.401], [-5.04, 0.005, 4.402], [-1.26, -2.666, 4.413], [-3.779, -6.238, 4.409], [-2.521, -7.126, 4.407], [-2.52, -0.889, 5.663], [-2.517, -4.446, 5.656], [-6.294, -1.784, 5.658], [-5.034, -0.889, 5.657], [-3.776, -1.78, 5.667], [-5.037, -4.452, 5.664], [-3.777, 1.777, 5.658], [-3.778, -5.343, 5.665], [-1.262, -1.778, 5.674], [-5.038, 2.668, 5.668], [-2.515, -3.563, 6.912], [-6.284, -2.672, 6.911], [-3.774, -2.669, 6.925], [-2.512, -0.014, 6.922], [-3.771, 0.892, 6.92], [-5.031, -0.003, 6.928], [-5.028, -3.563, 6.924], [-1.254, 0.881, 6.928], [-1.252, -2.667, 6.942], [-7.544, -3.567, 6.935], [-2.514, -4.468, 8.16], [-6.287, -1.764, 8.16], [-2.507, -0.908, 8.188], [-3.763, -1.775, 8.193], [-3.777, 1.792, 8.19], [-5.048, -4.452, 8.192], [-5.02, -0.902, 8.198], [-3.787, -5.326, 8.191], [-1.248, -1.775, 8.229], [-5.029, 2.669, 8.224], [-2.501, -3.555, 9.335], [-6.29, -2.666, 9.35], [-2.516, 0.006, 9.403], [-3.765, 0.874, 9.408], [-5.002, 0.028, 9.416], [-1.285, 0.867, 9.413], [-5.049, -3.522, 9.428], [-3.757, -2.722, 9.427], [-2.528, -7.05, 9.466], [-1.243, -2.718, 9.489], [-5.01, -5.116, 11.016], [-3.858, -1.262, 11.016], [-1.366, -0.325, 11.262], [-2.592, -3.503, 11.294], [-6.271, -2.88, 11.311], [-4.931, 1.011, 11.317], [-5.741, -0.826, 13.227], [-3.109, -5.584, 13.231], [-3.144, 0.358, 13.252], [-4.417, -3.205, 13.27], [-1.842, -2.017, 13.362], [-4.48, 2.733, 13.362], [-4.939, 0.912, 15.297], [-6.198, -2.622, 15.292], [-3.786, -1.428, 15.303], [-5.05, -4.981, 15.304], [-1.38, -0.202, 15.312], [-2.64, -3.783, 15.304], [-4.472, 2.744, 17.319], [-5.73, -0.817, 17.329], [-3.162, 0.358, 17.326], [-4.421, -3.203, 17.326], [-1.848, -2.031, 17.322], [-3.106, -5.59, 17.331], [-4.94, 0.936, 19.352], [-6.199, -2.645, 19.35], [-3.791, -1.421, 19.344], [-5.046, -4.987, 19.346], [-1.379, -0.222, 19.349], [-2.638, -3.764, 19.348]]}, "structure_relaxed_in_r2scan": {"lattice_angstrom": [[-5.035, 3.561, 0.0], [-2.518, -7.121, 0.0], [0.009, 1.752, 34.661]], "species": ["Al", "Al", "Al", "Al", "Al", "Al", "Ti", "Ti", "Ti", "Ti", "Al", "Al", "C", "C", "C", "C", "C", "C", "C", "C", "C", "C", "C", "C", "C", "C", "C", "C", "C", "C", "C", "C", "C", "C", "C", "C", "C", "C", "C", "C", "C", "C", "C", "C", "C", "C", "C", "C", "C", "C", "C", "C", "C", "C", "C", "C", "C", "C", "C", "C", "C", "C", "C", "C", "C", "C", "C", "C", "C", "C", "C", "C", "C", "C", "C", "C", "C", "C", "C", "C", "C", "C", "C", "C", "C", "C", "C", "C", "C", "C", "C", "C", "C", "C", "C", "C", "C", "C", "C", "C", "C", "C", "C", "C", "C", "C", "C", "C", "C", "C", "C", "C", "C", "C", "C", "C", "C", "C", "C", "C", "C", "C", "C", "C", "C", "C", "C", "C", "C", "C", "C", "C", "C", "C", "C", "C", "C", "C", "C", "C", "C", "C", "C", "C", "C", "C", "C", "C", "C", "C", "C", "C", "C", "C", "C", "C", "C", "C", "C", "C", "C", "C", "C", "C", "C", "C", "C", "C", "C", "C", "C", "C", "Al", "Al", "Ti", "Ti", "Ti", "Ti", "Al", "Al", "Al", "Al", "Al", "Al", "Ti", "Ti", "Al", "Al", "Ti", "Ti", "Al", "Al", "Al", "Al", "Al", "Al", "Ti", "Ti", "Al", "Al", "Ti", "Ti"], "cartesian_positions_angstrom": [[-5.709, -2.538, -13.357], [-0.581, -0.163, -13.358], [-3.144, -1.35, -13.255], [-4.401, -4.911, -13.218], [-4.453, 1.034, -13.232], [-1.837, -3.737, -13.232], [-1.31, -1.69, -11.318], [-4.981, -1.009, -11.32], [-6.19, -4.225, -11.288], [-2.616, -5.6, -11.276], [-3.72, -3.281, -10.885], [-2.576, 0.589, -10.889], [-5.021, 2.615, -9.447], [-6.306, -1.728, -9.444], [-3.798, -1.754, -9.421], [-2.508, -0.928, -9.425], [-2.556, -4.482, -9.417], [-3.733, 1.809, -9.417], [-3.794, -5.352, -9.389], [-5.012, -4.446, -9.392], [-1.252, -1.773, -9.344], [-5.045, -0.895, -9.345], [-7.549, -3.557, -8.218], [-6.296, -2.679, -8.217], [-2.53, -3.549, -8.192], [-3.763, 0.876, -8.191], [-3.787, -2.671, -8.179], [-2.509, -0.007, -8.184], [-1.256, 0.864, -8.179], [-5.038, -3.544, -8.178], [-5.036, 0.02, -8.171], [-1.262, -2.688, -8.171], [-5.033, 2.662, -6.937], [-6.295, -1.778, -6.935], [-3.774, -5.349, -6.922], [-3.774, 1.78, -6.928], [-5.035, -4.455, -6.922], [-2.519, -4.458, -6.932], [-3.778, -1.775, -6.917], [-2.517, -0.897, -6.918], [-5.035, -0.888, -6.916], [-1.26, -1.785, -6.913], [-2.516, -7.124, -5.674], [-6.293, -2.675, -5.674], [-3.774, -6.233, -5.663], [-2.518, -3.566, -5.667], [-5.034, -3.565, -5.667], [-3.774, 0.884, -5.666], [-2.514, -0.002, -5.662], [-5.038, -0.002, -5.66], [-3.775, -2.675, -5.664], [-1.262, -2.674, -5.66], [-5.035, 2.67, -4.408], [-2.516, -4.453, -4.407], [-5.037, -4.451, -4.405], [-5.035, -0.891, -4.402], [-2.518, -0.892, -4.403], [-6.293, -1.783, -4.412], [-3.776, -5.342, -4.405], [-3.777, 1.779, -4.41], [-3.776, -1.782, -4.407], [-1.259, -1.782, -4.406], [-2.518, 0.0, -3.147], [-3.777, -2.67, -3.147], [-5.036, -3.561, -3.147], [-3.777, 0.89, -3.147], [0.0, 0.0, -3.147], [-1.259, -2.67, -3.147], [-2.518, -3.561, -3.147], [-1.259, 0.89, -3.147], [-5.036, 0.0, -3.147], [-6.294, -2.67, -3.147], [-3.777, -5.341, -1.888], [-2.518, -0.89, -1.888], [-3.777, -1.78, -1.888], [-5.036, -4.451, -1.888], [-6.294, -1.78, -1.888], [-5.036, 2.67, -1.888], [-1.259, -1.78, -1.888], [-2.518, -4.451, -1.888], [-3.777, 1.78, -1.888], [-5.036, -0.89, -1.888], [-2.518, -3.561, -0.629], [-1.259, 0.89, -0.629], [-2.518, 0.0, -0.629], [-3.777, -2.67, -0.629], [-5.036, 0.0, -0.629], [-6.294, -2.67, -0.629], [0.0, 0.0, -0.629], [-1.259, -2.67, -0.629], [-5.036, -3.561, -0.629], [-3.777, 0.89, -0.629], [-1.259, -1.78, 0.629], [-2.518, -4.451, 0.629], [-3.777, -5.341, 0.629], [-2.518, -0.89, 0.629], [-3.777, 1.78, 0.629], [-5.036, -0.89, 0.629], [-6.294, -1.78, 0.629], [-5.036, 2.67, 0.629], [-3.777, -1.78, 0.629], [-5.036, -4.451, 0.629], [0.0, 0.0, 1.888], [-1.259, -2.67, 1.888], [-2.518, -3.561, 1.888], [-1.259, 0.89, 1.888], [-5.036, -3.561, 1.888], [-3.777, 0.89, 1.888], [-5.036, 0.0, 1.888], [-6.294, -2.67, 1.888], [-2.518, 0.0, 1.888], [-3.777, -2.67, 1.888], [-6.294, -1.78, 3.147], [-5.036, 2.67, 3.147], [-1.259, -1.78, 3.147], [-2.518, -4.451, 3.147], [-3.777, -1.78, 3.147], [-5.036, -4.451, 3.147], [-3.777, 1.78, 3.147], [-5.036, -0.89, 3.147], [-3.777, -5.341, 3.147], [-2.518, -0.89, 3.147], [-2.519, 0.0, 4.404], [-5.035, -3.56, 4.405], [-2.519, -3.563, 4.405], [-3.776, -2.67, 4.407], [-6.296, -2.672, 4.402], [-3.779, 0.893, 4.407], [-5.035, 0.0, 4.408], [-1.26, -2.671, 4.41], [-3.779, -6.23, 4.409], [-2.522, -7.121, 4.408], [-2.517, -0.889, 5.663], [-2.519, -4.453, 5.662], [-6.292, -1.778, 5.656], [-5.031, -0.89, 5.668], [-3.774, -1.78, 5.666], [-5.036, -4.451, 5.664], [-3.778, 1.782, 5.666], [-3.779, -5.342, 5.668], [-1.255, -1.776, 5.671], [-5.035, 2.676, 5.675], [-2.517, -3.564, 6.915], [-6.29, -2.662, 6.913], [-3.776, -2.679, 6.92], [-2.521, -0.003, 6.921], [-3.776, 0.898, 6.926], [-5.031, 0.008, 6.929], [-5.039, -3.557, 6.92], [-1.263, 0.884, 6.93], [-1.257, -2.672, 6.935], [-7.551, -3.551, 6.938], [-2.516, -4.467, 8.171], [-6.29, -1.758, 8.169], [-2.511, -0.913, 8.177], [-3.768, -1.781, 8.183], [-3.777, 1.802, 8.185], [-5.043, -4.449, 8.184], [-5.021, -0.898, 8.192], [-3.786, -5.327, 8.189], [-1.25, -1.774, 8.219], [-5.034, 2.668, 8.218], [-2.511, -3.548, 9.341], [-6.306, -2.669, 9.345], [-2.531, -0.008, 9.389], [-3.751, 0.895, 9.397], [-4.991, 0.033, 9.418], [-1.294, 0.864, 9.415], [-5.058, -3.53, 9.421], [-3.766, -2.705, 9.425], [-2.529, -7.061, 9.444], [-1.245, -2.72, 9.45], [-4.986, -5.075, 10.882], [-3.821, -1.209, 10.894], [-1.344, -0.275, 11.267], [-2.561, -3.512, 11.315], [-6.226, -2.808, 11.321], [-4.928, 1.084, 11.301], [-5.702, -0.775, 13.235], [-3.086, -5.548, 13.236], [-3.129, 0.404, 13.217], [-4.389, -3.158, 13.255], [-1.834, -1.97, 13.352], [-4.44, 2.777, 13.354], [-4.91, 0.958, 15.288], [-6.183, -2.587, 15.282], [-3.766, -1.386, 15.293], [-5.022, -4.932, 15.292], [-1.363, -0.155, 15.294], [-2.604, -3.732, 15.288], [-4.445, 2.788, 17.33], [-5.704, -0.772, 17.329], [-3.137, 0.401, 17.333], [-4.396, -3.16, 17.328], [-1.825, -1.987, 17.331], [-3.084, -5.548, 17.331], [-4.925, 0.973, 19.378], [-6.167, -2.605, 19.37], [-3.764, -1.372, 19.368], [-5.025, -4.948, 19.367], [-1.346, -0.172, 19.375], [-2.622, -3.715, 19.367]]}}], "notes_on_the_results": {"notes": ["the search could add or remove atoms at the chemical potentials given, as if from a reservoir, and the interface energy includes what that gained; had the two crystals been their only source, with pure elements left over, the same cells would give 3.46 J/m², or less if those elements reacted in turn"]}, "run_times": ["structure search with the learned potential PET-MAD, 3 runs (200 to 212 atoms): 785 to 1,306 s each on 16 vCPUs (AMD EPYC, Intel Xeon).", "r²SCAN relaxation in our DFT code (202 atoms): 380 s on 16 vCPUs (Intel Xeon).", "r²SCAN single point in our DFT code (202 atoms): 484 s on 16 vCPUs (Intel Xeon)."]}